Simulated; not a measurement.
{"formula": "ZrNiGe", "space_group": "F-43m", "property": "dielectric response", "method": {"name": "r²SCAN perturbation theory, at 0 K", "program": "dft"}, "notes": ["In our tests on crystals that have gaps under 1.5 eV and no Pb or Bi, the electronic permittivity was up to 40% off.", "The indices and the reflectance, at normal incidence, hold well below the gap and above the vibrations, and the polarisability is by Clausius and Mossotti's relation.", "The listed frequencies are harmonic, at Γ and transverse, with each degenerate set given once. Stability away from Γ wasn't calculated.", "The static permittivity is for a cell that keeps its shape, so it leaves out any part from a piezoelectric strain.", "The remaining notes are on the crystal's structure and ground state.", "In an intermetallic compound, boride, carbide or silicide of a transition metal, the gap in r²SCAN can be too wide as well as too narrow."], "caution": "Some of these results are doubtful; see the notes after them.", "structure": {"cell": {"a": 5.856}, "sites": [["Zr", "4a", 0, 0, 0], ["Ni", "4c", 0.25, 0.25, 0.25], ["Ge", "4b", 0.5, 0.5, 0.5]], "relaxed_in": "r²SCAN", "starting_structure": "a guess, made by putting other elements into another crystal's structure, and relaxing or resizing it with learned potentials"}, "values": {"static_permittivity": 23.3, "electronic_permittivity": 18.4, "ionic_permittivity": 4.93, "refractive_index": 4.29, "principal_refractive_indices": [4.292, 4.292, 4.292], "birefringence": 0.0, "reflectance_below_the_gap": 0.387, "electronic_polarisability_Å3_per_formula_unit": 10.2, "static_permittivity_tensor": [[23.3, 0, 0], [0, 23.3, 0], [0, 0, 23.3]], "electronic_permittivity_tensor": [[18.4, 0, 0], [0, 18.4, 0], [0, 0, 18.4]], "born_charges_e": [{"site": "Zr", "mean": 2.77}, {"site": "Ni", "mean": -3.54}, {"site": "Ge", "mean": 0.77}], "infrared_active_frequencies_cm-1": [215, 249], "permittivity_that_each_adds": [0.4, 4.53], "other_optical_frequencies_cm-1": [], "highest_polar_longitudinal_frequency_cm-1": 279}, "ground_state": {"method": "r²SCAN", "program": "dft", "energy_above_hull_meV_per_atom": 0, "magnetic_order": "none"}, "notes_on_the_results": {"notes": ["The k-mesh may be coarse for the vibrations. It wasn't refined further, since a small error in their forces would change the static permittivity by under 4%.", "The least direct gap is only 1.29 eV in r²SCAN, whose gaps are usually too narrow, so the electronic permittivity and the figures that grow with it may be too large. In our tests r²SCAN's ε∞ was 7% above measurement in GaAs, but 29% in Cu₂O, whose band edge has d states.", "Of the 4.93 that the ions add to the mean permittivity, 4.53 comes from the vibration at 249 cm⁻¹ (kinetic energy 58% Ni and 42% Zr) and 0.40 from that at 215 cm⁻¹ (67% Ge, 17% Zr and 16% Ni). The polar vibrations' mean frequency, weighted by what each adds and taken over inverse squares, is 246 cm⁻¹.", "The lowest optical vibration's kinetic energy is 67% Ge, 17% Zr and 16% Ni, and the highest one's 58% Ni and 42% Zr."], "on_the_method": {"known_error": "In our tests against measurements, in r²SCAN, electronic permittivities over 5, in transition metals' compounds, were typically 16% too high (12 crystals), and static ones from 20 to 40 were 16% off (20, mostly measured at room temperature)."}}, "run_times": {"this_property": ["r²SCAN DFPT Γ-point phonons, permittivity and Born charges with their ground state (3 atoms, 432 k-points, further k-points of its own for the field's response): 23 s on 4 vCPUs (Intel Xeon)."]}}